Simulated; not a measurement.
{"formula": "Mn3Fe", "space_group": "Immm", "property": "optical response and colour of a metal", "method": {"name": "r²SCAN", "program": "dft", "known_error": "In our tests on 21 metals, its reflectance near 633 nm missed the measured one by 4 percentage points in the median, but by 19 to 28 in copper, TiN and AuAl₂, and in an earlier test by 38 in VN."}, "notes": ["The spectrum is that of independent particles, without local fields or spin–orbit coupling. The free electrons' damping isn't calculated, but taken as 0.1 eV. The transitions between bands are smeared by 0.1 eV, and their lifetimes, which would smooth peaks and dips, are left out.", "A reflectance is a flat surface's at normal incidence, and the colour is that of its mirror reflection in daylight. They and ε are means over polarisations. The film is free-standing and has that mean ε, and the sunlight is AM1.5G. The sphere is far smaller than the wavelength, and a value for a range is a mean over photon energy. The dip is the lowest clear local minimum from 390 to 750 nm, and its place is only rough.", "These are the figures of the magnetic order that is given, and can change much with that order. The plasma energy and colour can be far off if the moments are false.", "The lowest plasmon is taken as the first energy at which ε₁ rises through zero with an ε₂ under 2, or under 5 if that zero is sharp. The strongest peak of energy loss can lie far higher. Over 8 eV ε₁ often grazes zero, so the plasmon can be many eV wide, and another zero could have counted. Its energy hasn't been tested against measurement.", "The remaining notes are on the crystal's structure and ground state.", "r²SCAN puts the magnetic metals Cr, Fe and Co too low in energy beside many of their compounds, so one that has been made can seem unstable, most of all where that element is among its competing phases.", "A non-collinear magnetic order, of which none was calculated, may be lower.", "r²SCAN can give a metal moments that are too large, or that the real one lacks, and can choose the wrong order.", "r²SCAN's large moments on Mn made several metals' volumes over 5% too large in our tests."], "structure": {"cell": {"a": 3.236, "b": 3.94, "c": 7.896}, "sites": [["Mn", "2a", 0, 0, 0], ["Mn", "4j", 0.5, 0, 0.2517], ["Fe", "2c", 0.5, 0.5, 0]], "relaxed_in": "r²SCAN", "starting_structure": "a calculated one from the Alexandria database"}, "values": {"unscreened_plasma_energy_of_free_electrons_eV": 2.99, "least_unscreened_plasma_energy_over_polarisations_eV": 2.54, "polarisation_of_plasmon_and_onset": "along a", "lowest_plasmon_eV": 13.67, "interband_onset_eV": null, "reflectance_percent": {"450 nm": 56, "550 nm": 63, "633 nm": 63, "650 nm": 63}, "permittivity_at_633_nm": {"ε1": -1.1, "ε2": 35}, "dip_in_reflectance": {"wavelength_nm": 420, "reflectance_percent": 53}, "interband_ε2": {"0.5 eV": 51, "0.75 eV": 44, "1 eV": 41, "1.25 eV": 39, "1.5 eV": 41, "2 eV": 34, "3 eV": 18, "5 eV": 8.8}, "plasmonic_quality_−ε1/ε2_at_633_nm": 0.03, "colour_CIELAB": {"L*": 83, "a*": -2, "b*": 6, "C*": 6}, "sunlight_absorbed_by_an_opaque_piece_percent": 39, "daylight_through_a_10_nm_film_percent": 15, "width_of_hyperbolic_range_eV": 0.0, "absorption_of_a_small_sphere_in_water_um2_per_um3": {"400 to 700 nm": 12, "700 to 1350 nm": 3.3}, "mean_interband_ε2_from_800_to_2500_nm": 43}, "ground_state": {"method": "r²SCAN", "program": "dft", "energy_above_hull_meV_per_atom": 47, "magnetic_order": "antiferromagnetic"}, "notes_on_the_results": {"notes": ["The free electrons' plasma energy is 2.99 eV (3.7 along a, 2.6 along b and 2.5 along c). The plasmon is given for light polarised along a, where the crystal conducts best. That polarisation's ε₁ first rises through zero at 0.78 eV, but with an ε₂ of 46 that is too damped to count as a plasmon. The lowest zero that is sharp, or has little loss, is the plasmon at 13.67 eV.", "For light polarised along a, the ε₂ of the transitions between bands is already over 1 at 0.3 eV, the lowest energy that is looked at, so no onset is given. A clear window, in which it stays under 1 just above the plasmon, is looked for only where the plasmon lies under 5 eV.", "At 633 nm, by axis, ε is 2.9 + 40i along a, −4.1 + 34i along b and −1.9 + 30i along c. Depending on the polarisation, it reflects 63% along a, 64% along b and 61% along c, a contrast of 3 points.", "The absorption of a small sphere of it in water has no strong, clear peak between 0.5 and 5 eV, but rises to 59 μm² per μm³ by 5 eV. The sphere's plasmon needs ε₁ near −3.5 and a small ε₂.", "From 2.64 eV to 3.08 eV, ε₁ is negative for one polarisation and positive for another, and that is the widest of several such stretches. But to count as hyperbolic it has to be larger in size than ε₂ in both, and no such range is 0.05 eV wide. Within that stretch it comes nearest at 2.88 eV, where ε is −4.8 + 14i along a, −1.6 + 14i along b and 1.5 + 20i along c.", "The remaining notes are on the crystal's structure and ground state.", "The crystal's relaxation began in space group I4/mmm with 4 atoms in the primitive cell, and didn't keep that symmetry."]}, "run_times": {"this_property": ["r²SCAN single point with independent-particle optics (8 atoms, 1,944 k-points, 73 empty bands, k·p interpolation between the k-points, spin-polarised): 28 min on 16 vCPUs (AMD EPYC)."]}}